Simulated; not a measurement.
{"formula": "PdAu", "space_group": "Pm-3m", "property": "Bader charges", "method": {"name": "r²SCAN, with Bader's analysis of the density", "program": "our DFT code", "known_error": "In our tests on over 100 crystals, our DFT code's and VASP's mean charges of an element differed by 0.01 e in the median, and by about 0.3 e at most, in perchlorates, where our DFT code's match a calculation with all the electrons."}, "notes": ["A Bader charge is not an oxidation state: in a salt it's usually smaller, and in an alloy it also counts how the atoms share the space.", "Our own script averages the atoms' charges, and gives any maximum of the density on a bond between two like atoms of a non-metal or metalloid to those atoms.", "Electrons between the atoms, as in an electride, count as an atom's unless the density has a maximum there.", "The values leave out spin–orbit coupling."], "caution": "The crystal's structure or ground state is in some doubt; see the notes after the results.", "structure": {"cell": {"a": 3.193}, "sites": [["Pd", "1a", 0, 0, 0], ["Au", "1b", 0.5, 0.5, 0.5]], "relaxed_in": "r²SCAN", "starting_structure": "a calculated one from the Alexandria database"}, "values": {"mean_charges_e": {"Pd": 0.11, "Au": -0.11}, "mean_basin_volumes_Å3": {"Pd": 15.0, "Au": 17.5}}, "ground_state": {"method": "r²SCAN", "program": "our DFT code", "energy_above_hull_meV_per_atom": 26, "magnetic_order": "none"}, "notes_on_the_results": {"notes": ["The remaining notes are on the crystal's structure and ground state.", "The crystal lies 26 meV per atom above another structure of this formula, one from our own calculations in space group I4_1/amd."]}, "run_times": {"this_property": ["Our DFT code, r²SCAN single point with Bader charges (2 atoms, 6,912 k-points): 5 s on 4 vCPUs (AMD EPYC)."]}}